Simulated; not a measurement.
{"formula": "Y2CuAu", "space_group": "P2_1/m", "property": "electric field gradients and quadrupole couplings", "method": {"name": "r²SCAN", "program": "dft", "known_error": "These runs use's own PAW data, which differ from the ground state's."}, "notes": ["The gradients are for atoms at rest. Vzz is the tensor's principal value of largest size. A coupling is the size of eQVzz/h, for the isotope's tabulated quadrupole moment Q (Stone, IAEA, INDC(NDS)-0833, 2021). A site's number counts its element's sites in the structure's order.", "Spin–orbit coupling is left out, which can move the gradients at and beside Au. In our tests it moved some heavy elements' by next to nothing, and Bi's in Bi₂Se₃ by over half."], "caution": "Some of these results are doubtful; see the notes after them.", "structure": {"cell": {"a": 5.713, "b": 4.553, "c": 7.481, "beta": 110.76}, "sites": [["Y", "2e", 0.2166, 0.25, 0.4279], ["Y", "2e", 0.2274, 0.25, 0.9287], ["Cu", "2e", 0.6553, 0.25, 0.2943], ["Au", "2e", 0.6591, 0.25, 0.788]], "relaxed_in": "r²SCAN", "starting_structure": "a calculated one from the Alexandria database"}, "values": {"sites": {"Y1": {"Vzz_1e21_V_per_m2": -1.96, "asymmetry": 0.38}, "Y2": {"Vzz_1e21_V_per_m2": 1.39, "asymmetry": 0.23}, "Cu": {"Vzz_1e21_V_per_m2": 3.62, "asymmetry": 0.74, "isotope": "63Cu", "quadrupole_coupling_size_MHz": 19.3, "highest_NQR_line_MHz": 10.5}, "Au": {"Vzz_1e21_V_per_m2": 20.9, "asymmetry": 0.66, "Vzz_axis": "at 85° to its shortest bond (to Cu)", "isotope": "197Au", "quadrupole_coupling_size_MHz": 276, "highest_NQR_line_MHz": 148}}}, "ground_state": {"method": "r²SCAN", "program": "dft", "energy_above_hull_meV_per_atom": 4, "magnetic_order": "none"}, "notes_on_the_results": {"notes": ["By Löwdin's projections in the DFT code, Au's d orbitals hold 9.55 electrons, and dxy + dx²−y² − (dxz + dyz)/2 − dz² is −0.01, with z along the axis of Vzz. These counts move charge from anions to cations, so they compare only between sites with like neighbours, and to about 0.03 electron. A positive imbalance makes Vzz more positive, but uneven p orbitals, which aren't counted, often outweigh it.", "The gradient at Au is less sure than the known error says. Those of linear gold(I) were 11 to 38% too small, and those of square-planar gold(III) up to 1.9 mm/s off, most of all where the measured one is near zero.", "At Y1, Y2 and Cu, a coarser mesh of k-points may change the gradient by up to a quarter, or by 0.04 × 10²¹ V/m² where it is small.", "The remaining notes are on the crystal's structure and ground state.", "Learned potentials relaxed some other structures of this formula and put them higher, and DFT didn't calculate them, so one may still be lower."]}, "run_times": {"this_property": ["r²SCAN single point with electric field gradients (8 atoms, 2,112 k-points): 65 s on 16 vCPUs (Intel Xeon).", "r²SCAN single point with electric field gradients on a coarser k-mesh as a check (8 atoms, 1,080 k-points): 71 s on 4 vCPUs (Intel Xeon).", "r²SCAN single point (8 atoms, 490 k-points): 16 s on 16 vCPUs (AMD EPYC).", "Together these used 26 vCPU-minutes."]}}